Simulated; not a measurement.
{"formula": "TlBa2NbO6", "space_group": "I4/m", "property": "refractive index and optical absorption", "method": {"name": "r²SCAN by independent particles, moved to HSE06's gap, without excitons, local fields, phonons or spin–orbit coupling", "program": "dft", "known_error": "In our tests on 54 crystals with direct gaps over 1.2 eV, it missed the refractive index measured below the gap by 3% on average, while Abbe numbers were about a quarter too high, and absorption near the edge was often only half the measured."}, "notes": ["If p, d or f levels of Tl form a band edge, spin–orbit coupling mixes them, which can brighten a weak or forbidden transition, though not one that parity forbids.", "The onsets share the error of HSE06's gap. In our tests on 25 oxides of early transition metals to which it gave 2 to 4 eV, HSE06 missed the measured gap, mostly an edge of absorption, by 0.4 eV on average, and was usually too wide.", "Coordinates of k are in the reciprocal axes of the conventional cell.", "The remaining notes are on the crystal's structure and ground state.", "The gap in r²SCAN is typically 20 to 30% too narrow, by our tests."], "structure": {"cell": {"a": 5.939, "c": 8.48}, "sites": [["Tl", "2a", 0, 0, 0], ["Ba", "4d", 0, 0.5, 0.25], ["Nb", "2b", 0, 0, 0.5], ["O", "4e", 0, 0, 0.2655], ["O", "8h", 0.2343, 0.2963, 0]], "relaxed_in": "r²SCAN", "starting_structure": "a calculated one from the Alexandria database"}, "values": {"refractive_index_at_long_wavelengths": 2.16, "electronic_permittivity": 4.68, "refractive_index_at_589_nm": 2.23, "refractive_index_at_589_nm_by_polarisation": {"across c": 2.23, "along c": 2.24}, "birefringence_at_long_wavelengths": 0.009, "birefringence_at_589_nm": 0.009, "abbe_number": 24, "onset_of_direct_absorption_at_1_per_μm_eV": 4.31, "onset_above_band_gap_eV": 0.76, "onset_of_direct_absorption_at_10_per_μm_eV": 4.65, "direct_absorption_at_589_nm_per_μm": 0, "efficiency_of_an_ideal_solar_cell_0.5_μm_thick_by_direct_absorption_percent": 0.0}, "ground_state": {"method": "r²SCAN", "program": "dft", "energy_above_hull_meV_per_atom": 0, "magnetic_order": "none"}, "notes_on_the_results": {"notes": ["Every transition is moved up by 1.03 eV, which makes the least direct gap 3.76 eV, as in HSE06. The band gap in HSE06 is 3.55 eV, and without phonons nothing is absorbed between the two.", "The transition across r²SCAN's least direct gap, at the zone-boundary point k = (0.5, 0.5, 0), is forbidden or nearly so: its Kane energy 2|p|²/m is under 0.01 eV. The first transition at that point whose mean Kane energy is 1 eV or more lies 0.79 eV higher.", "Direct absorption that is under 1 per μm, but can still matter in a thick piece, begins at the least direct gap of 3.76 eV.", "The polarisations' onsets lie close together: their spread, from where one reaches 1 per μm to where all do, is 0.07 eV.", "Up to 11 eV, the mean ε₂, smoothed by 0.1 eV, has peaks of 5.9 at 5.4 eV, 8.3 at 6.5 eV, 4.3 at 8.9 eV and 4.9 at 10.4 eV."]}, "run_times": {"this_property": ["HSE06 single point with band energies (10 atoms, 4×4×4 k-mesh, bands at 3 k-points): 10 s on 16 vCPUs (AMD EPYC).", "r²SCAN single point with independent-particle optics (10 atoms, 5×5×5 k-mesh, 88 bands, k·p interpolation between the k-points): 68 s on 4 vCPUs (Intel Xeon).", "r²SCAN single point with independent-particle optics (10 atoms, 5×5×5 k-mesh, 1 k-point for the optics, 32 empty bands): 15 s on 4 vCPUs (Intel Xeon).", "Together these used 8.2 vCPU-minutes."]}}